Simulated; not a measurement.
{"formula": "CsCeGeSe4", "space_group": "P2_1", "property": "band gap", "method": {"name": "HSE06, without phonons or spin–orbit coupling", "program": "dft", "known_error": "We have no test on such magnets, and in our tests on 44 magnetic insulators of 3d metals HSE06 missed the measured gap by 0.7 eV on average."}, "notes": ["The least direct gap is taken within one spin.", "HSE06's band edges were sought on its k-mesh, at points where the ground state's bands lie at or near their edges, and where its own levels pointed to a narrower gap. So a place that symmetry doesn't fix is usually taken from those bands, and is only rough.", "Coordinates of k are in the reciprocal axes of the conventional cell.", "The remaining notes are on the crystal's structure and ground state.", "r²SCAN leaves the 4f electron of trivalent Ce at the Fermi level, which can make an insulator a metal. A partly filled 4f shell has several states in r²SCAN, and a calculation can end in one that is up to 0.1 eV per atom above the lowest.", "r²SCAN+rVV10 can choose the wrong magnetic order, or give one to a crystal that really has none."], "caution": "The crystal's structure or ground state is in some doubt; see the notes after the results.", "structure": {"cell": {"a": 6.807, "b": 7.117, "c": 9.708, "beta": 109.57}, "sites": [["Cs", "2a", 0.2434, 0, 0.438], ["Ce", "2a", 0.2652, 0.9792, 0.9481], ["Ge", "2a", 0.2958, 0.516, 0.1743], ["Se", "2a", 0.078, 0.5691, 0.9315], ["Se", "2a", 0.1018, 0.51, 0.3317], ["Se", "2a", 0.4557, 0.2602, 0.7829], ["Se", "2a", 0.4998, 0.2414, 0.2032]], "relaxed_in": "r²SCAN+rVV10", "starting_structure": "a calculated one from the Open Quantum Materials Database"}, "values": {"band_gap_eV": 2.52, "gap_type": "indirect", "valence_top_at": "Γ", "conduction_bottom_at": "zone-boundary point k = (0.5, 0, 0)", "least_direct_gap_eV": 2.63, "least_direct_gap_at": "near k = (0, 0, 0.33)"}, "ground_state": {"method": "r²SCAN+rVV10", "program": "dft", "energy_above_hull_meV_per_atom": 0, "band_gap_eV": 0.9, "magnetic_order": "ferromagnetic", "kind_of_order_is_decided_in_this_method": false}, "notes_on_the_results": {"notes": ["Both edges belong to the majority spin.", "The remaining notes are on the crystal's structure and ground state.", "The magnetic order is undecided, since the lowest states are too close to rank with confidence.", "The gap depends on the order: in r²SCAN+rVV10 and on the same k-points, another state, with opposed spins and no net moment, has a gap that is 0.06 eV wider."]}, "run_times": {"this_property": ["HSE06 single point with band energies, with its SCF unconverged, 2 runs (14 atoms, 3×3×3 k-mesh, bands at 8 k-points, spin-polarised): 4.5 to 4.7 min each on 16 vCPUs (Intel Xeon).", "PBEsol+U single point, 2 runs (14 atoms, 6 k-points, spin-polarised): 48 s to 5.7 min each on 4 vCPUs (Intel Xeon).", "PBEsol+U search for the lowest filling of the orbitals (14 atoms, 6 k-points, spin-polarised, light settings): 99 s on 4 vCPUs (Intel Xeon).", "HSE06 single point with band energies (14 atoms, 3×3×3 k-mesh, bands at 8 k-points, spin-polarised): 22 min on 32 vCPUs (Intel Xeon).", "Together these used 15 vCPU-hours."]}}